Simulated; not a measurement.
{"material": "amorphous Zr₀.₇Hf₀.₃O₁.₂₂N₀.₅₂ on 4H-SiC", "family": "amorphous insulators on GaN and silicon carbide", "design": {"channel": "4H-SiC", "host": "Zr", "guest": "Hf", "share": 0.3, "nitrogen": 0.3}, "what": "one periodic stack of partly crystallised Zr₀.₇Hf₀.₃O₁.₂₂N₀.₅₂ and 4H-SiC(0001), with two interfaces", "formula": "Hf11Zr25C120H24N22O51Si120", "method": "Quenched from the melt with the learned potential PET-MAD, and partly relaxed in r²SCAN with the channel's inner planes held. The barriers use this stack's line-up, HSE06 edges for the channel, and dielectric-dependent PBE0 edges for the vibrating glass. The channel is two mirrored halves, whose backs are capped with hydrogen and face each other across a gap.", "check_against_measurements": {"summary": "Barriers for holes were compared with 18 photoemission values from three groups, mostly of simple oxides on GaN. A change of insulator within one group's values was 0.63 eV off, against 1.03 eV for predicting no change, but among the metal oxides alone it was hardly better than predicting no change. Barriers for electrons failed the same check (1.6 eV off, no better than no change), and oxynitrides, the interface's own dipole and the other properties are unchecked.", "properties": {"barrier for holes": {"bar": "missed, with an error in a change of 0.63 eV, where 0.5 was allowed and predicting no change gives 1.03", "least_change_taken_as_resolved": "0.65 eV"}}, "failed": {"barrier for electrons": "an error in a change of 1.63 eV, against a bar of 0.50 and 1.60 for predicting no change"}}, "known_limit": "Against 12 measured cases on GaN and SiC, ten of this method's conduction edges were within about 0.8 eV, as often high as low. MgO's was about 3 eV too low, and that of an oxide of Al and Ti 1.5 eV too high. So a change in the barrier for electrons between insulators was no better than predicting none.", "caveats": ["By our own rule, a cell is partly crystallised if its cations' strongest Bragg peak is over half a perfect crystal's. Glassy ones have 0.15 to 0.4 of it, and some lie between.", "The hybrid's gaps of these glasses can miss those of real films by about 2 eV either way. Silica's is 9.9 eV against a measured 8.9 (Afanas'ev and Stesmans, 2000), and MgO's barriers on GaN are 2.3 eV for holes and 0.1 for electrons, against a measured 1.2 and 2.8 (Supardan and colleagues, 2019)."], "quench_ps": 13.8, "partly_crystallised": true, "strongest_bragg_peak_of_the_cations": 0.726, "barriers_ev": {"electrons": -0.863, "holes": 1.553}, "r2scan_gap_at_one_k_point_ev": 1.875, "largest_force_left_ev_angstrom": 0.101, "structure_from_learned_potential": {"lattice_angstrom": [[9.228, 5.328, 0.0], [-9.228, 5.328, 0.0], [0.0, 0.0, 44.016]], "sites_fractional": [["Si", 0.0028, 0.5077, 0.6234], ["Si", 0.1673, 0.8406, 0.6219], ["Si", 0.0019, 0.0076, 0.6242], ["Si", 0.1671, 0.3379, 0.6251], ["Si", 0.3321, 0.6701, 0.6232], ["Si", 0.335, 0.1711, 0.6238], ["Si", 0.5021, 0.5043, 0.6236], ["Si", 0.6682, 0.8397, 0.6236], ["Si", 0.4966, 0.0032, 0.6206], ["Si", 0.6674, 0.339, 0.621], ["Si", 0.8361, 0.6736, 0.6212], ["Si", 0.8337, 0.1753, 0.624], ["C", 0.1684, 0.6724, 0.6082], ["C", 0.3328, 0.0055, 0.6074], ["C", 0.1681, 0.1722, 0.6094], ["C", 0.3344, 0.5034, 0.6097], ["C", 0.5, 0.8355, 0.6086], ["C", 0.4999, 0.338, 0.6085], ["C", 0.6663, 0.6715, 0.6088], ["C", 0.8347, 0.0065, 0.6096], ["C", 0.6668, 0.1707, 0.608], ["C", 0.8354, 0.5053, 0.6079], ["C", 0.001, 0.841, 0.6081], ["C", 0.0016, 0.3388, 0.6094], ["Si", 0.167, 0.6674, 0.5655], ["Si", 0.333, 0.0011, 0.5651], ["Si", 0.1667, 0.1676, 0.5662], ["Si", 0.3333, 0.5002, 0.5662], ["Si", 0.4998, 0.8331, 0.5656], ["Si", 0.4995, 0.3341, 0.5656], ["Si", 0.6661, 0.6674, 0.5657], ["Si", 0.8338, 0.0013, 0.5661], ["Si", 0.6671, 0.1674, 0.5653], ["Si", 0.834, 0.5008, 0.5653], ["Si", 0.0003, 0.8352, 0.5654], ["Si", 0.0004, 0.334, 0.5662], ["C", 0.1667, 0.5, 0.5512], ["C", 0.3333, 0.8333, 0.5512], ["C", 0.1667, 1.0, 0.5512], ["C", 0.3333, 0.3333, 0.5512], ["C", 0.5, 0.6667, 0.5512], ["C", 0.5, 0.1667, 0.5512], ["C", 0.6667, 0.5, 0.5512], ["C", 0.8333, 0.8333, 0.5512], ["C", 0.6667, 1.0, 0.5512], ["C", 0.8333, 0.3333, 0.5512], ["C", 0.0, 0.6667, 0.5512], ["C", 0.0, 0.1667, 0.5512], ["Si", 0.1667, 0.5, 0.5082], ["Si", 0.3333, 0.8333, 0.5082], ["Si", 0.1667, 1.0, 0.5082], ["Si", 0.3333, 0.3333, 0.5082], ["Si", 0.5, 0.6667, 0.5082], ["Si", 0.5, 0.1667, 0.5082], ["Si", 0.6667, 0.5, 0.5082], ["Si", 0.8333, 0.8333, 0.5082], ["Si", 0.6667, 1.0, 0.5082], ["Si", 0.8333, 0.3333, 0.5082], ["Si", 0.0, 0.6667, 0.5082], ["Si", 0.0, 0.1667, 0.5082], ["C", 0.1667, 0.6667, 0.4939], ["C", 0.3333, 0.0, 0.4939], ["C", 0.1667, 0.1667, 0.4939], ["C", 0.3333, 0.5, 0.4939], ["C", 0.5, 0.8333, 0.4939], ["C", 0.5, 0.3333, 0.4939], ["C", 0.6667, 0.6667, 0.4939], ["C", 0.8333, 0.0, 0.4939], ["C", 0.6667, 0.1667, 0.4939], ["C", 0.8333, 0.5, 0.4939], ["C", 0.0, 0.8333, 0.4939], ["C", 0.0, 0.3333, 0.4939], ["Si", 0.1667, 0.6667, 0.451], ["Si", 0.3333, 0.0, 0.451], ["Si", 0.1667, 0.1667, 0.451], ["Si", 0.3333, 0.5, 0.451], ["Si", 0.5, 0.8333, 0.451], ["Si", 0.5, 0.3333, 0.451], ["Si", 0.6667, 0.6667, 0.451], ["Si", 0.8333, 0.0, 0.451], ["Si", 0.6667, 0.1667, 0.451], ["Si", 0.8333, 0.5, 0.451], ["Si", 0.0, 0.8333, 0.451], ["Si", 0.0, 0.3333, 0.451], ["C", 1.0, 0.5, 0.4368], ["C", 0.1667, 0.8333, 0.4368], ["C", 0.0, 0.0, 0.4368], ["C", 0.1667, 0.3333, 0.4368], ["C", 0.3333, 0.6667, 0.4368], ["C", 0.3333, 0.1667, 0.4368], ["C", 0.5, 0.5, 0.4368], ["C", 0.6667, 0.8333, 0.4368], ["C", 0.5, 1.0, 0.4368], ["C", 0.6667, 0.3333, 0.4368], ["C", 0.8333, 0.6667, 0.4368], ["C", 0.8333, 0.1667, 0.4368], ["Si", 1.0, 0.5, 0.3938], ["Si", 0.1667, 0.8333, 0.3938], ["Si", 0.0, 0.0, 0.3938], ["Si", 0.1667, 0.3333, 0.3938], ["Si", 0.3333, 0.6667, 0.3938], ["Si", 0.3333, 0.1667, 0.3938], ["Si", 0.5, 0.5, 0.3938], ["Si", 0.6667, 0.8333, 0.3938], ["Si", 0.5, 1.0, 0.3938], ["Si", 0.6667, 0.3333, 0.3938], ["Si", 0.8333, 0.6667, 0.3938], ["Si", 0.8333, 0.1667, 0.3938], ["C", 0.1667, 0.6667, 0.3795], ["C", 0.3333, 0.0, 0.3795], ["C", 0.1667, 0.1667, 0.3795], ["C", 0.3333, 0.5, 0.3795], ["C", 0.5, 0.8333, 0.3795], ["C", 0.5, 0.3333, 0.3795], ["C", 0.6667, 0.6667, 0.3795], ["C", 0.8333, 0.0, 0.3795], ["C", 0.6667, 0.1667, 0.3795], ["C", 0.8333, 0.5, 0.3795], ["C", 0.0, 0.8333, 0.3795], ["C", 0.0, 0.3333, 0.3795], ["H", 0.1667, 0.6667, 0.3551], ["H", 0.3333, 0.0, 0.3551], ["H", 0.1667, 0.1667, 0.3551], ["H", 0.3333, 0.5, 0.3551], ["H", 0.5, 0.8333, 0.3551], ["H", 0.5, 0.3333, 0.3551], ["H", 0.6667, 0.6667, 0.3551], ["H", 0.8333, 0.0, 0.3551], ["H", 0.6667, 0.1667, 0.3551], ["H", 0.8333, 0.5, 0.3551], ["H", 0.0, 0.8333, 0.3551], ["H", 0.0, 0.3333, 0.3551], ["Si", 0.0047, 0.5062, 0.9993], ["Si", 0.173, 0.8321, 0.9985], ["Si", 0.0018, 0.9993, 0.999], ["Si", 0.1663, 0.3311, 0.9988], ["Si", 0.336, 0.6625, 0.9988], ["Si", 0.3368, 0.1666, 0.0001], ["Si", 0.5035, 0.4974, 0.0002], ["Si", 0.6655, 0.8344, 0.9988], ["Si", 0.5007, 0.0015, 0.0012], ["Si", 0.6731, 0.338, 0.001], ["Si", 0.8338, 0.6673, 0.0008], ["Si", 0.8319, 0.1661, 0.9996], ["C", 0.1716, 0.6671, 0.0142], ["C", 0.3339, 0.9996, 0.0143], ["C", 0.168, 0.166, 0.0135], ["C", 0.3346, 0.4965, 0.0138], ["C", 0.4998, 0.8327, 0.0139], ["C", 0.5036, 0.3329, 0.0148], ["C", 0.6665, 0.6684, 0.0138], ["C", 0.8343, 0.9999, 0.0134], ["C", 0.6689, 0.1682, 0.0144], ["C", 0.8376, 0.5025, 0.015], ["C", 0.0047, 0.8344, 0.0129], ["C", 0.0, 0.334, 0.0127], ["Si", 0.1676, 0.6669, 0.0569], ["Si", 0.3329, 0.9995, 0.0572], ["Si", 0.1669, 0.1666, 0.0568], ["Si", 0.3333, 0.4993, 0.0568], ["Si", 0.4996, 0.8328, 0.0569], ["Si", 0.5005, 0.3333, 0.0574], ["Si", 0.6662, 0.6672, 0.0569], ["Si", 0.8334, 0.9999, 0.0568], ["Si", 0.6673, 0.167, 0.0574], ["Si", 0.8343, 0.5005, 0.0574], ["Si", 0.0014, 0.8338, 0.0566], ["Si", 0.0, 0.3336, 0.0566], ["C", 0.1667, 0.5, 0.0714], ["C", 0.3333, 0.8333, 0.0714], ["C", 0.1667, 1.0, 0.0714], ["C", 0.3333, 0.3333, 0.0714], ["C", 0.5, 0.6667, 0.0714], ["C", 0.5, 0.1667, 0.0714], ["C", 0.6667, 0.5, 0.0714], ["C", 0.8333, 0.8333, 0.0714], ["C", 0.6667, 1.0, 0.0714], ["C", 0.8333, 0.3333, 0.0714], ["C", 0.0, 0.6667, 0.0714], ["C", 0.0, 0.1667, 0.0714], ["Si", 0.1667, 0.5, 0.1144], ["Si", 0.3333, 0.8333, 0.1144], ["Si", 0.1667, 1.0, 0.1144], ["Si", 0.3333, 0.3333, 0.1144], ["Si", 0.5, 0.6667, 0.1144], ["Si", 0.5, 0.1667, 0.1144], ["Si", 0.6667, 0.5, 0.1144], ["Si", 0.8333, 0.8333, 0.1144], ["Si", 0.6667, 1.0, 0.1144], ["Si", 0.8333, 0.3333, 0.1144], ["Si", 0.0, 0.6667, 0.1144], ["Si", 0.0, 0.1667, 0.1144], ["C", 0.1667, 0.6667, 0.1287], ["C", 0.3333, 0.0, 0.1287], ["C", 0.1667, 0.1667, 0.1287], ["C", 0.3333, 0.5, 0.1287], ["C", 0.5, 0.8333, 0.1287], ["C", 0.5, 0.3333, 0.1287], ["C", 0.6667, 0.6667, 0.1287], ["C", 0.8333, 0.0, 0.1287], ["C", 0.6667, 0.1667, 0.1287], ["C", 0.8333, 0.5, 0.1287], ["C", 0.0, 0.8333, 0.1287], ["C", 0.0, 0.3333, 0.1287], ["Si", 0.1667, 0.6667, 0.1716], ["Si", 0.3333, 0.0, 0.1716], ["Si", 0.1667, 0.1667, 0.1716], ["Si", 0.3333, 0.5, 0.1716], ["Si", 0.5, 0.8333, 0.1716], ["Si", 0.5, 0.3333, 0.1716], ["Si", 0.6667, 0.6667, 0.1716], ["Si", 0.8333, 0.0, 0.1716], ["Si", 0.6667, 0.1667, 0.1716], ["Si", 0.8333, 0.5, 0.1716], ["Si", 0.0, 0.8333, 0.1716], ["Si", 0.0, 0.3333, 0.1716], ["C", 1.0, 0.5, 0.1858], ["C", 0.1667, 0.8333, 0.1858], ["C", 0.0, 0.0, 0.1858], ["C", 0.1667, 0.3333, 0.1858], ["C", 0.3333, 0.6667, 0.1858], ["C", 0.3333, 0.1667, 0.1858], ["C", 0.5, 0.5, 0.1858], ["C", 0.6667, 0.8333, 0.1858], ["C", 0.5, 1.0, 0.1858], ["C", 0.6667, 0.3333, 0.1858], ["C", 0.8333, 0.6667, 0.1858], ["C", 0.8333, 0.1667, 0.1858], ["Si", 1.0, 0.5, 0.2288], ["Si", 0.1667, 0.8333, 0.2288], ["Si", 0.0, 0.0, 0.2288], ["Si", 0.1667, 0.3333, 0.2288], ["Si", 0.3333, 0.6667, 0.2288], ["Si", 0.3333, 0.1667, 0.2288], ["Si", 0.5, 0.5, 0.2288], ["Si", 0.6667, 0.8333, 0.2288], ["Si", 0.5, 1.0, 0.2288], ["Si", 0.6667, 0.3333, 0.2288], ["Si", 0.8333, 0.6667, 0.2288], ["Si", 0.8333, 0.1667, 0.2288], ["C", 0.1667, 0.6667, 0.2431], ["C", 0.3333, 0.0, 0.2431], ["C", 0.1667, 0.1667, 0.2431], ["C", 0.3333, 0.5, 0.2431], ["C", 0.5, 0.8333, 0.2431], ["C", 0.5, 0.3333, 0.2431], ["C", 0.6667, 0.6667, 0.2431], ["C", 0.8333, 0.0, 0.2431], ["C", 0.6667, 0.1667, 0.2431], ["C", 0.8333, 0.5, 0.2431], ["C", 0.0, 0.8333, 0.2431], ["C", 0.0, 0.3333, 0.2431], ["H", 0.1667, 0.6667, 0.2674], ["H", 0.3333, 0.0, 0.2674], ["H", 0.1667, 0.1667, 0.2674], ["H", 0.3333, 0.5, 0.2674], ["H", 0.5, 0.8333, 0.2674], ["H", 0.5, 0.3333, 0.2674], ["H", 0.6667, 0.6667, 0.2674], ["H", 0.8333, 0.0, 0.2674], ["H", 0.6667, 0.1667, 0.2674], ["H", 0.8333, 0.5, 0.2674], ["H", 0.0, 0.8333, 0.2674], ["H", 0.0, 0.3333, 0.2674], ["Hf", 0.0747, 0.0194, 0.8151], ["O", 0.0109, 0.0218, 0.6622], ["N", 0.9133, 0.2947, 0.8441], ["Zr", 0.5898, 0.9044, 0.8084], ["O", 0.6061, 0.6708, 0.8861], ["Hf", 0.8352, 0.4046, 0.691], ["O", 0.2843, 0.5453, 0.9002], ["O", 0.1924, 0.825, 0.9613], ["N", 0.3212, 0.0814, 0.8491], ["Zr", 0.3279, 0.5016, 0.6925], ["O", 0.0116, 0.5288, 0.9621], ["O", 0.942, 0.8585, 0.7838], ["O", 0.0646, 0.079, 0.7217], ["O", 0.0623, 0.2528, 0.8919], ["O", 0.089, 0.6797, 0.7758], ["N", 0.9405, 0.738, 0.9076], ["O", 0.8321, 0.9339, 0.8279], ["O", 0.8239, 0.1562, 0.9608], ["O", 0.7071, 0.4972, 0.7075], ["O", 0.5304, 0.1591, 0.7745], ["O", 0.2427, 0.0464, 0.7857], ["Zr", 0.1607, 0.6949, 0.6874], ["O", 0.6668, 0.3451, 0.6582], ["O", 0.0422, 0.5483, 0.9057], ["Zr", 0.9207, 0.6849, 0.7529], ["N", 0.1566, 0.321, 0.959], ["O", 0.8761, 0.3772, 0.7817], ["N", 0.0038, 0.5212, 0.6621], ["O", 0.0387, 0.5874, 0.8388], ["O", 0.8466, 0.7954, 0.7263], ["Hf", 0.7385, 0.7168, 0.8079], ["Zr", 0.5143, 0.2633, 0.9335], ["Zr", 0.4661, 0.0159, 0.8693], ["N", 0.7673, 0.5674, 0.7838], ["Zr", 0.5942, 0.4648, 0.8697], ["O", 0.3528, 0.1692, 0.9632], ["Zr", 0.7084, 0.6767, 0.6912], ["N", 0.1669, 0.3424, 0.6646], ["O", 0.6373, 0.2106, 0.7088], ["Hf", 0.9777, 0.2705, 0.8013], ["N", 0.2693, 0.6319, 0.7222], ["Hf", 0.3418, 0.9742, 0.7548], ["N", 0.1751, 0.4743, 0.7889], ["Hf", 0.3388, 0.4622, 0.9371], ["O", 0.3464, 0.1341, 0.7248], ["O", 0.6866, 0.4323, 0.9067], ["Hf", 0.828, 0.48, 0.8206], ["O", 0.0543, 0.141, 0.7779], ["Hf", 0.87, 0.9768, 0.7537], ["N", 0.7797, 0.0885, 0.782], ["Zr", 0.2461, 0.2117, 0.8719], ["O", 0.5106, 0.014, 0.9639], ["Zr", 0.4704, 0.768, 0.7419], ["O", 0.1073, 0.2137, 0.8315], ["N", 0.8269, 0.1823, 0.6637], ["O", 0.649, 0.0188, 0.8505], ["N", 0.5304, 0.6838, 0.8218], ["Hf", 0.2511, 0.2388, 0.7464], ["Zr", 0.728, 0.2055, 0.753], ["Zr", 0.4399, 0.6981, 0.8715], ["Zr", 0.2157, 0.677, 0.8101], ["O", 0.5594, 0.1296, 0.9074], ["O", 0.8254, 0.6606, 0.9644], ["Hf", 0.2244, 0.7002, 0.9326], ["Zr", 0.4481, 0.2295, 0.8135], ["O", 0.3213, 0.6639, 0.6612], ["O", 0.8005, 0.0112, 0.9044], ["O", 0.9798, 0.5841, 0.7198], ["O", 0.5019, 0.4818, 0.9627], ["N", 0.3417, 0.1701, 0.6629], ["Zr", 0.6442, 0.0171, 0.685], ["O", 0.7824, 0.0248, 0.7191], ["N", 0.6331, 0.3278, 0.8382], ["O", 0.4926, 0.9479, 0.7248], ["O", 0.1674, 0.3554, 0.7271], ["N", 0.9141, 0.3145, 0.7233], ["O", 0.9985, 0.0088, 0.9613], ["O", 0.2591, 0.5492, 0.845], ["Zr", 0.3573, 0.4786, 0.8119], ["N", 0.7866, 0.6345, 0.8459], ["Zr", 0.6058, 0.9601, 0.9328], ["O", 0.509, 0.5084, 0.6621], ["Zr", 0.8482, 0.7982, 0.8813], ["O", 0.8342, 0.6847, 0.658], ["N", 0.3903, 0.3256, 0.9056], ["Zr", 0.8793, 0.1, 0.8618], ["O", 0.0301, 0.0009, 0.8655], ["O", 0.5362, 0.6805, 0.7099], ["N", 0.3986, 0.8373, 0.7809], ["O", 0.6598, 0.811, 0.7705], ["Hf", 0.0779, 0.453, 0.8717], ["Zr", 0.8683, 0.5582, 0.9326], ["O", 0.6842, 0.3498, 0.9634], ["Zr", 0.1736, 0.0067, 0.6882], ["N", 0.3987, 0.368, 0.8435], ["Zr", 0.504, 0.2954, 0.6928], ["O", 0.6711, 0.8486, 0.6615], ["O", 0.3867, 0.8289, 0.8406], ["N", 0.3373, 0.6452, 0.9596], ["O", 0.1784, 0.8616, 0.7231], ["N", 0.4225, 0.8435, 0.9022], ["O", 0.3842, 0.3462, 0.782], ["Zr", 0.9837, 0.1533, 0.937], ["O", 0.4074, 0.3882, 0.7171], ["Zr", 0.0847, 0.4891, 0.7462], ["Zr", 0.9995, 0.206, 0.6934], ["O", 0.492, 0.9969, 0.6575], ["O", 0.6566, 0.8488, 0.9615], ["N", 0.1673, 0.8517, 0.6604]]}, "structure_after_r2scan": {"lattice_angstrom": [[9.228, 5.328, 0.0], [-9.228, 5.328, 0.0], [0.0, 0.0, 44.016]], "sites_fractional": [["Si", 0.9995, 0.5033, 0.6231], ["Si", 0.1655, 0.8363, 0.6218], ["Si", 0.0001, 0.004, 0.6237], ["Si", 0.1643, 0.3338, 0.6247], ["Si", 0.3302, 0.6666, 0.623], ["Si", 0.3325, 0.1669, 0.6237], ["Si", 0.5, 0.5007, 0.6232], ["Si", 0.6662, 0.8361, 0.6231], ["Si", 0.4952, 0.0002, 0.6207], ["Si", 0.6649, 0.335, 0.621], ["Si", 0.8341, 0.6706, 0.6213], ["Si", 0.831, 0.171, 0.6241], ["C", 0.1663, 0.6687, 0.6082], ["C", 0.3313, 0.0021, 0.6075], ["C", 0.1663, 0.1688, 0.6093], ["C", 0.3326, 0.5004, 0.6097], ["C", 0.4982, 0.8327, 0.6086], ["C", 0.498, 0.3347, 0.6086], ["C", 0.6648, 0.6685, 0.6087], ["C", 0.833, 0.0034, 0.6096], ["C", 0.665, 0.1679, 0.608], ["C", 0.8328, 0.5023, 0.6081], ["C", 0.9993, 0.8376, 0.6082], ["C", 0.9991, 0.3352, 0.6093], ["Si", 0.1667, 0.6668, 0.5655], ["Si", 0.3327, 0.0005, 0.5651], ["Si", 0.1666, 0.167, 0.5661], ["Si", 0.333, 0.4997, 0.566], ["Si", 0.4994, 0.8325, 0.5655], ["Si", 0.4991, 0.3333, 0.5655], ["Si", 0.6658, 0.6668, 0.5655], ["Si", 0.8336, 0.0008, 0.566], ["Si", 0.6668, 0.1669, 0.5653], ["Si", 0.8335, 0.5003, 0.5653], ["Si", 0.0001, 0.8346, 0.5654], ["Si", 0.9998, 0.3333, 0.5661], ["C", 0.1667, 0.5, 0.5512], ["C", 0.3333, 0.8333, 0.5512], ["C", 0.1667, 1.0, 0.5512], ["C", 0.3333, 0.3333, 0.5512], ["C", 0.5, 0.6667, 0.5512], ["C", 0.5, 0.1667, 0.5512], ["C", 0.6667, 0.5, 0.5512], ["C", 0.8333, 0.8333, 0.5512], ["C", 0.6667, 1.0, 0.5512], ["C", 0.8333, 0.3333, 0.5512], ["C", 0.0, 0.6667, 0.5512], ["C", 0.0, 0.1667, 0.5512], ["Si", 0.1667, 0.5, 0.5082], ["Si", 0.3333, 0.8333, 0.5082], ["Si", 0.1667, 1.0, 0.5082], ["Si", 0.3333, 0.3333, 0.5082], ["Si", 0.5, 0.6667, 0.5082], ["Si", 0.5, 0.1667, 0.5082], ["Si", 0.6667, 0.5, 0.5082], ["Si", 0.8333, 0.8333, 0.5082], ["Si", 0.6667, 1.0, 0.5082], ["Si", 0.8333, 0.3333, 0.5082], ["Si", 0.0, 0.6667, 0.5082], ["Si", 0.0, 0.1667, 0.5082], ["C", 0.1667, 0.6667, 0.4939], ["C", 0.3333, 0.0, 0.4939], ["C", 0.1667, 0.1667, 0.4939], ["C", 0.3333, 0.5, 0.4939], ["C", 0.5, 0.8333, 0.4939], ["C", 0.5, 0.3333, 0.4939], ["C", 0.6667, 0.6667, 0.4939], ["C", 0.8333, 0.0, 0.4939], ["C", 0.6667, 0.1667, 0.4939], ["C", 0.8333, 0.5, 0.4939], ["C", 0.0, 0.8333, 0.4939], ["C", 0.0, 0.3333, 0.4939], ["Si", 0.1667, 0.6667, 0.451], ["Si", 0.3333, 0.0, 0.451], ["Si", 0.1667, 0.1667, 0.451], ["Si", 0.3333, 0.5, 0.451], ["Si", 0.5, 0.8333, 0.451], ["Si", 0.5, 0.3333, 0.451], ["Si", 0.6667, 0.6667, 0.451], ["Si", 0.8333, 0.0, 0.451], ["Si", 0.6667, 0.1667, 0.451], ["Si", 0.8333, 0.5, 0.451], ["Si", 0.0, 0.8333, 0.451], ["Si", 0.0, 0.3333, 0.451], ["C", 1.0, 0.5, 0.4368], ["C", 0.1667, 0.8333, 0.4368], ["C", 0.0, 0.0, 0.4368], ["C", 0.1667, 0.3333, 0.4368], ["C", 0.3333, 0.6667, 0.4368], ["C", 0.3333, 0.1667, 0.4368], ["C", 0.5, 0.5, 0.4368], ["C", 0.6667, 0.8333, 0.4368], ["C", 0.5, 1.0, 0.4368], ["C", 0.6667, 0.3333, 0.4368], ["C", 0.8333, 0.6667, 0.4368], ["C", 0.8333, 0.1667, 0.4368], ["Si", 1.0, 0.5, 0.3938], ["Si", 0.1667, 0.8333, 0.3938], ["Si", 0.0, 0.0, 0.3938], ["Si", 0.1667, 0.3333, 0.3938], ["Si", 0.3333, 0.6667, 0.3938], ["Si", 0.3333, 0.1667, 0.3938], ["Si", 0.5, 0.5, 0.3938], ["Si", 0.6667, 0.8333, 0.3938], ["Si", 0.5, 1.0, 0.3938], ["Si", 0.6667, 0.3333, 0.3938], ["Si", 0.8333, 0.6667, 0.3938], ["Si", 0.8333, 0.1667, 0.3938], ["C", 0.1667, 0.6667, 0.3795], ["C", 0.3333, 0.0, 0.3795], ["C", 0.1667, 0.1667, 0.3795], ["C", 0.3333, 0.5, 0.3795], ["C", 0.5, 0.8333, 0.3795], ["C", 0.5, 0.3333, 0.3795], ["C", 0.6667, 0.6667, 0.3795], ["C", 0.8333, 0.0, 0.3795], ["C", 0.6667, 0.1667, 0.3795], ["C", 0.8333, 0.5, 0.3795], ["C", 0.0, 0.8333, 0.3795], ["C", 0.0, 0.3333, 0.3795], ["H", 0.1667, 0.6667, 0.3551], ["H", 0.3333, 0.0, 0.3551], ["H", 0.1667, 0.1667, 0.3551], ["H", 0.3333, 0.5, 0.3551], ["H", 0.5, 0.8333, 0.3551], ["H", 0.5, 0.3333, 0.3551], ["H", 0.6667, 0.6667, 0.3551], ["H", 0.8333, 0.0, 0.3551], ["H", 0.6667, 0.1667, 0.3551], ["H", 0.8333, 0.5, 0.3551], ["H", 0.0, 0.8333, 0.3551], ["H", 0.0, 0.3333, 0.3551], ["Si", 0.0026, 0.5031, 1.0], ["Si", 0.1721, 0.8292, 0.9984], ["Si", 0.0004, 0.9961, 0.9995], ["Si", 0.1645, 0.3274, 0.9991], ["Si", 0.3339, 0.6587, 0.9987], ["Si", 0.3353, 0.1641, 0.0006], ["Si", 0.5022, 0.4956, 0.0004], ["Si", 0.6646, 0.8321, 0.9991], ["Si", 0.5, 1.0, 0.0008], ["Si", 0.6706, 0.3344, 0.0012], ["Si", 0.8326, 0.6643, 0.0003], ["Si", 0.8312, 0.1637, 0.9998], ["C", 0.1703, 0.6645, 0.0143], ["C", 0.3331, 0.9972, 0.0142], ["C", 0.1667, 0.163, 0.0138], ["C", 0.3334, 0.4939, 0.014], ["C", 0.4983, 0.8308, 0.0135], ["C", 0.5023, 0.3311, 0.0149], ["C", 0.6662, 0.6665, 0.0137], ["C", 0.8334, 0.9977, 0.0136], ["C", 0.6678, 0.1657, 0.0144], ["C", 0.8356, 0.4998, 0.015], ["C", 0.0033, 0.8311, 0.0127], ["C", 0.999, 0.3319, 0.0129], ["Si", 0.1676, 0.6665, 0.0569], ["Si", 0.3328, 0.9989, 0.0571], ["Si", 0.1666, 0.1661, 0.0569], ["Si", 0.3329, 0.4987, 0.0569], ["Si", 0.4991, 0.8324, 0.0568], ["Si", 0.5003, 0.333, 0.0575], ["Si", 0.6662, 0.6668, 0.0569], ["Si", 0.8331, 0.9994, 0.0568], ["Si", 0.6671, 0.1665, 0.0573], ["Si", 0.8339, 0.5, 0.0574], ["Si", 0.0011, 0.8331, 0.0565], ["Si", 0.9998, 0.3331, 0.0567], ["C", 0.1667, 0.5, 0.0714], ["C", 0.3333, 0.8333, 0.0714], ["C", 0.1667, 1.0, 0.0714], ["C", 0.3333, 0.3333, 0.0714], ["C", 0.5, 0.6667, 0.0714], ["C", 0.5, 0.1667, 0.0714], ["C", 0.6667, 0.5, 0.0714], ["C", 0.8333, 0.8333, 0.0714], ["C", 0.6667, 1.0, 0.0714], ["C", 0.8333, 0.3333, 0.0714], ["C", 0.0, 0.6667, 0.0714], ["C", 0.0, 0.1667, 0.0714], ["Si", 0.1667, 0.5, 0.1144], ["Si", 0.3333, 0.8333, 0.1144], ["Si", 0.1667, 1.0, 0.1144], ["Si", 0.3333, 0.3333, 0.1144], ["Si", 0.5, 0.6667, 0.1144], ["Si", 0.5, 0.1667, 0.1144], ["Si", 0.6667, 0.5, 0.1144], ["Si", 0.8333, 0.8333, 0.1144], ["Si", 0.6667, 1.0, 0.1144], ["Si", 0.8333, 0.3333, 0.1144], ["Si", 0.0, 0.6667, 0.1144], ["Si", 0.0, 0.1667, 0.1144], ["C", 0.1667, 0.6667, 0.1287], ["C", 0.3333, 0.0, 0.1287], ["C", 0.1667, 0.1667, 0.1287], ["C", 0.3333, 0.5, 0.1287], ["C", 0.5, 0.8333, 0.1287], ["C", 0.5, 0.3333, 0.1287], ["C", 0.6667, 0.6667, 0.1287], ["C", 0.8333, 0.0, 0.1287], ["C", 0.6667, 0.1667, 0.1287], ["C", 0.8333, 0.5, 0.1287], ["C", 0.0, 0.8333, 0.1287], ["C", 0.0, 0.3333, 0.1287], ["Si", 0.1667, 0.6667, 0.1716], ["Si", 0.3333, 0.0, 0.1716], ["Si", 0.1667, 0.1667, 0.1716], ["Si", 0.3333, 0.5, 0.1716], ["Si", 0.5, 0.8333, 0.1716], ["Si", 0.5, 0.3333, 0.1716], ["Si", 0.6667, 0.6667, 0.1716], ["Si", 0.8333, 0.0, 0.1716], ["Si", 0.6667, 0.1667, 0.1716], ["Si", 0.8333, 0.5, 0.1716], ["Si", 0.0, 0.8333, 0.1716], ["Si", 0.0, 0.3333, 0.1716], ["C", 1.0, 0.5, 0.1858], ["C", 0.1667, 0.8333, 0.1858], ["C", 0.0, 0.0, 0.1858], ["C", 0.1667, 0.3333, 0.1858], ["C", 0.3333, 0.6667, 0.1858], ["C", 0.3333, 0.1667, 0.1858], ["C", 0.5, 0.5, 0.1858], ["C", 0.6667, 0.8333, 0.1858], ["C", 0.5, 1.0, 0.1858], ["C", 0.6667, 0.3333, 0.1858], ["C", 0.8333, 0.6667, 0.1858], ["C", 0.8333, 0.1667, 0.1858], ["Si", 1.0, 0.5, 0.2288], ["Si", 0.1667, 0.8333, 0.2288], ["Si", 0.0, 0.0, 0.2288], ["Si", 0.1667, 0.3333, 0.2288], ["Si", 0.3333, 0.6667, 0.2288], ["Si", 0.3333, 0.1667, 0.2288], ["Si", 0.5, 0.5, 0.2288], ["Si", 0.6667, 0.8333, 0.2288], ["Si", 0.5, 1.0, 0.2288], ["Si", 0.6667, 0.3333, 0.2288], ["Si", 0.8333, 0.6667, 0.2288], ["Si", 0.8333, 0.1667, 0.2288], ["C", 0.1667, 0.6667, 0.2431], ["C", 0.3333, 0.0, 0.2431], ["C", 0.1667, 0.1667, 0.2431], ["C", 0.3333, 0.5, 0.2431], ["C", 0.5, 0.8333, 0.2431], ["C", 0.5, 0.3333, 0.2431], ["C", 0.6667, 0.6667, 0.2431], ["C", 0.8333, 0.0, 0.2431], ["C", 0.6667, 0.1667, 0.2431], ["C", 0.8333, 0.5, 0.2431], ["C", 0.0, 0.8333, 0.2431], ["C", 0.0, 0.3333, 0.2431], ["H", 0.1667, 0.6667, 0.2674], ["H", 0.3333, 0.0, 0.2674], ["H", 0.1667, 0.1667, 0.2674], ["H", 0.3333, 0.5, 0.2674], ["H", 0.5, 0.8333, 0.2674], ["H", 0.5, 0.3333, 0.2674], ["H", 0.6667, 0.6667, 0.2674], ["H", 0.8333, 0.0, 0.2674], ["H", 0.6667, 0.1667, 0.2674], ["H", 0.8333, 0.5, 0.2674], ["H", 0.0, 0.8333, 0.2674], ["H", 0.0, 0.3333, 0.2674], ["Hf", 0.0691, 0.0001, 0.8146], ["O", 0.0095, 0.0159, 0.662], ["N", 0.9065, 0.2736, 0.8439], ["Zr", 0.5821, 0.8852, 0.808], ["O", 0.5982, 0.6501, 0.8862], ["Hf", 0.8303, 0.3882, 0.6905], ["O", 0.2763, 0.5274, 0.9003], ["O", 0.1915, 0.8177, 0.9612], ["N", 0.3108, 0.0589, 0.8482], ["Zr", 0.3238, 0.4897, 0.6919], ["O", 0.0086, 0.524, 0.9627], ["O", 0.9342, 0.8383, 0.7839], ["O", 0.0595, 0.065, 0.7215], ["O", 0.0555, 0.2342, 0.8914], ["O", 0.0788, 0.6583, 0.7764], ["N", 0.9395, 0.7199, 0.9075], ["O", 0.8259, 0.915, 0.8278], ["O", 0.8256, 0.1536, 0.9612], ["O", 0.7023, 0.4838, 0.7074], ["O", 0.5242, 0.1399, 0.7749], ["O", 0.2348, 0.0247, 0.7858], ["Zr", 0.1553, 0.6827, 0.6869], ["O", 0.6621, 0.3368, 0.6583], ["O", 0.0268, 0.5191, 0.9065], ["Zr", 0.9128, 0.6662, 0.7525], ["N", 0.1531, 0.3125, 0.9593], ["O", 0.8675, 0.3551, 0.7818], ["N", 0.9978, 0.5117, 0.6621], ["O", 0.0317, 0.5674, 0.8393], ["O", 0.8387, 0.7781, 0.7264], ["Hf", 0.7317, 0.6973, 0.8077], ["Zr", 0.5091, 0.2391, 0.9339], ["Zr", 0.4563, 0.9946, 0.8688], ["N", 0.7599, 0.5476, 0.7839], ["Zr", 0.5864, 0.4431, 0.87], ["O", 0.3494, 0.1654, 0.9638], ["Zr", 0.7009, 0.6604, 0.6909], ["N", 0.1614, 0.3335, 0.6643], ["O", 0.6313, 0.1973, 0.709], ["Hf", 0.9696, 0.2496, 0.8012], ["N", 0.2626, 0.6166, 0.7218], ["Hf", 0.3354, 0.9574, 0.7545], ["N", 0.1668, 0.4538, 0.7888], ["Hf", 0.3348, 0.4489, 0.9372], ["O", 0.3415, 0.1206, 0.7248], ["O", 0.6771, 0.4111, 0.9072], ["Hf", 0.8209, 0.4593, 0.8204], ["O", 0.0468, 0.1214, 0.7776], ["Hf", 0.8627, 0.9583, 0.7533], ["N", 0.7721, 0.0669, 0.782], ["Zr", 0.2382, 0.1899, 0.872], ["O", 0.5099, 0.0155, 0.9632], ["Zr", 0.4623, 0.7495, 0.7422], ["O", 0.1034, 0.1944, 0.8308], ["N", 0.8219, 0.1745, 0.6641], ["O", 0.6398, 0.9969, 0.8504], ["N", 0.5222, 0.6632, 0.8212], ["Hf", 0.2457, 0.2254, 0.7457], ["Zr", 0.7207, 0.1843, 0.7524], ["Zr", 0.4323, 0.6789, 0.8718], ["Zr", 0.2081, 0.6569, 0.8099], ["O", 0.5568, 0.1113, 0.9062], ["O", 0.8233, 0.6523, 0.9639], ["Hf", 0.2101, 0.682, 0.9333], ["Zr", 0.4425, 0.21, 0.8133], ["O", 0.3169, 0.6559, 0.6611], ["O", 0.792, 0.9984, 0.9048], ["O", 0.9745, 0.5677, 0.7197], ["O", 0.4985, 0.4814, 0.9631], ["N", 0.3361, 0.1619, 0.6631], ["Zr", 0.6374, 0.0004, 0.6848], ["O", 0.7779, 0.0144, 0.7196], ["N", 0.6275, 0.3086, 0.8385], ["O", 0.4889, 0.933, 0.7252], ["O", 0.1626, 0.341, 0.7262], ["N", 0.9085, 0.2989, 0.7236], ["O", 0.9953, 0.0023, 0.9619], ["O", 0.2521, 0.5289, 0.8451], ["Zr", 0.3482, 0.4571, 0.8122], ["N", 0.7778, 0.6133, 0.8457], ["Zr", 0.5981, 0.9474, 0.9325], ["O", 0.5048, 0.5013, 0.6618], ["Zr", 0.8432, 0.7771, 0.8813], ["O", 0.8321, 0.6803, 0.6582], ["N", 0.3823, 0.3023, 0.906], ["Zr", 0.8696, 0.0783, 0.862], ["O", 0.0208, 0.9801, 0.8657], ["O", 0.5318, 0.6728, 0.7089], ["N", 0.3905, 0.8195, 0.7809], ["O", 0.652, 0.7917, 0.7704], ["Hf", 0.0697, 0.4336, 0.8718], ["Zr", 0.8579, 0.5392, 0.9332], ["O", 0.679, 0.3419, 0.9636], ["Zr", 0.1696, 0.996, 0.6879], ["N", 0.3931, 0.3475, 0.8439], ["Zr", 0.5, 0.2819, 0.6931], ["O", 0.6667, 0.8427, 0.6611], ["O", 0.3796, 0.8079, 0.8405], ["N", 0.3294, 0.6337, 0.9595], ["O", 0.1706, 0.8471, 0.7233], ["N", 0.4139, 0.8249, 0.9022], ["O", 0.3753, 0.3251, 0.7822], ["Zr", 0.9803, 0.1448, 0.9373], ["O", 0.4046, 0.3776, 0.7173], ["Zr", 0.0787, 0.4731, 0.7459], ["Zr", 0.9959, 0.1929, 0.6926], ["O", 0.4916, 0.994, 0.6577], ["O", 0.6533, 0.8433, 0.9617], ["N", 0.1645, 0.8423, 0.6606]]}, "definitions": "The barrier for holes is the channel's valence edge less the insulator's, and that for electrons is the insulator's conduction edge less the channel's. By our own rule, the glass's valence edge passes over one filled level for every 20 anions, which in oxides usually puts it 0.2 to 0.7 eV under the highest, and with nitrogen can put it further. Its conduction edge passes over up to as many empty levels that are spread over fewer than ten atoms.", "run_times": ["r²SCAN and HSE06 on the channel's crystal (8 atoms): 8 s on 16 vCPUs (Intel Xeon).", "melt, quench and vibrations of the glass with PET-MAD, 6 runs (101 atoms): 1,932 to 2,300 s each on 4 vCPUs (AMD EPYC).", "r²SCAN relaxation of the glass in the DFT code, 6 runs (101 atoms): 90 to 422 s each on 16 vCPUs (AMD EPYC, Intel Xeon).", "levels of the glass in the DFT code, once with HSE06 and twice with dielectric-dependent PBE0, 6 runs (101 atoms): 323 to 860 s each on 16 vCPUs (AMD EPYC, Intel Xeon).", "melt and quench of the insulator on the channel with PET-MAD, 10 runs (277 atoms): 632 to 1,728 s each on 16 vCPUs (AMD EPYC, Intel Xeon).", "r²SCAN relaxation of the stack in the DFT code, 10 runs (373 atoms): 204 to 708 s each on 16 vCPUs (AMD EPYC, Intel Xeon)."]}